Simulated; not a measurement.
{"formula": "YMnO3", "space_group": "P6_3cm", "property": "the gap and the moments in a hybrid functional", "method": {"name": "a hybrid functional, starting from the crystal as relaxed in r²SCAN+U (U = 1.7 eV on Mn)", "program": "dft", "settings": {"hybrid": "B3LYP"}, "run_in": "B3LYP", "as_run": ["The DFT code calculated the crystal as relaxed in r²SCAN+U, with no atom moved and in its magnetic order, in B3LYP, which has 20% exact exchange at every range, with parameters fitted to molecules."], "in_general": "Bands and any moments are made self-consistent in the hybrid from the ground state's magnetic order, with atoms held and without spin–orbit coupling. The less a crystal screens, the more exact exchange it needs. In our tests against 125 nonmagnetic solids' measured gaps, HSE06 was mostly nearer where PBE0 gave under 5 eV, which averaged 0.5 too wide. PBE0 was nearer above. Beyond 6.5 eV both fell short. The DFT code gives the levels and the moments, and our own scripts find the band edges among them."}, "notes": ["The DFT code calculated the crystal as relaxed in r²SCAN+U, with no atom moved and in its magnetic order, in B3LYP, which has 20% exact exchange at every range, with parameters fitted to molecules."], "values": {"band_gap_by_B3LYP_in_eV": 2.89}, "structure": {"cell": {"a": 6.138, "c": 11.446}, "sites": [["Y", "2a", 0, 0, 0], ["Y", "4b", "1/3", "2/3", 0.044], ["Mn", "6c", 0.3338, 0, 0.2753], ["O", "2a", 0, 0, 0.2986], ["O", "4b", "1/3", "2/3", 0.2561], ["O", "6c", 0.3066, 0, 0.1122], ["O", "6c", 0.3596, 0, 0.4383]], "relaxed_in": "r²SCAN+U (U = 1.7 eV on Mn)", "starting_structure": "a measured one from the Crystallography Open Database"}, "notes_on_the_results": {"notes": ["Band gap (B3LYP): 2.89 eV, direct, at Γ. Both edges belong to the majority spin. r²SCAN+U's own gap is 1.30 eV, and direct.", "Moments in B3LYP: Mn 3.20 (3.25 before) μB, with a net moment of 1.33 μB per formula unit."], "on_the_method": {"caveats": ["Its ground state is ferrimagnetic by opposed spins, unequal in size or number, on sites that are all alike in the starting structure."]}}, "run_times": {"this_calculation": ["B3LYP single point with band energies (30 atoms, 24 k-points, bands at 2 k-points, spin-polarised): 1.9 min on 16 vCPUs (AMD EPYC)."]}}